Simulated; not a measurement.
{"defect": "interstitial O", "place": "1.3 Å into the Si from interface 1, Si(001) under SiO₂", "stack": "SiO₂ on Si(001)", "series": ["interstitial O in a stack of SiO₂ on Si(001), by its depth at interface 1, Si(001) under SiO₂"], "model": "The clean cell has 258 atoms and is 12.2 × 12.2 Å in the plane. It repeats 18 Å of Si and 12 Å of amorphous SiO₂, with no vacuum. In the plane the Si has r²SCAN's lattice constant (a = 5.444 Å). The film is one small, fully bonded network of about 2.3 g/cm³, which stands in for the glass. The channel's atoms with one, two and three bonds to O number 2, 6 and 2 at interface 1, and 4, 5 and 2 at interface 2. The cell is one of 48 networks that were annealed by switching bonds under a model of springs, with six H atoms on chosen sorts of site. The learned potential PET-MAD relaxed the lowest, and r²SCAN chose among eight for a low energy, a clean gap, a small field in the channel and a usual density. The cell was aged until 47 anneals and pushes with PET-MAD proposed nothing that r²SCAN put 0.01 eV lower. r²SCAN then relaxed its atoms and its period. A real interface has many local structures, and this is only one.", "method": "Plane-wave PAW DFT in our DFT code, with waves that fade out about a cutoff of 510 eV and end at 561, the one k-point (¼, ¼, ¼) and 0.01 eV of Gaussian smearing. The meta-GGA r²SCAN and the screened hybrid HSE06 each relaxed all the atoms, at a fixed lattice. The learned potential PET-MAD, which knows no charge, relaxed 120 starts near this site and proposed 32 forms. Rough neutral single points, and then the relaxed states' orbitals, suggested which charges could be stable with the Fermi level between about -1.6 and 2.7 eV on HSE06's scale below. No charge past ±4 was tried, nor past ±2 in a cell that differs from the clean one only by an O atom or an added H. r²SCAN relaxed the likeliest forms, and some that were built by rule, with the charge +2, +1, 0, −1 or −2. In each charge that it held, it also relaxed any new form among the lowest two that another learned potential found from those forms and 32 or more distortions. That search had two rounds, whose starts and forms are counted together, repeats included. The second had more and other distortions, and handed up to twice as many forms to r²SCAN. HSE06 relaxed the lowest of them and further starts, with the charge +1, 0, −1 or −2. Each charge's lowest state was then solved again, in every functional, with a free spin and a search for lower electronic states. A charge counts only if it stays at the defect. Its periodic images are removed by this study's own solution of Komsa and Pasquarello's model, with a Gaussian charge and a fitted dipole between layers of calculated permittivity, lined up at the far atoms. As a check, HSE06 relaxed each state again in a cell of twice the area, without that search. A layer's band edges are calculated apart, in the same functional on a k-mesh, and lined up by the potential at its inner atoms. They are the bulk material's, and lack a thin layer's confinement, though a monolayer's are those of the lone sheet. A crystal's have r²SCAN's shift from spin–orbit coupling, which nothing else has, and a glass's lie in the tails of its bands. No energy has vibrations or temperature.", "known_errors": "Against 10 measured levels of dangling bonds at Si and SiC under SiO₂, HSE06 was 0.58 eV off on average (28% of the gap). That failed our check, as it did no better between like cases than predicting no change. On Si its +1/0 levels were on average 0.31 eV too low (28%), and its 0/−1 levels 0.13 eV too high (12%). On SiC those of a C adatom over a second-layer C, which may not be the measured centre, were 2.01 eV too high (62%). Against 46 measured levels of main-group defects in bulk crystals, placed in the middle of such stacks' channels, HSE06 gave a value for 43, and was 0.13 eV off on average (7% of the gap). That missed our marks, but beat predicting no change between like cases. Against 24 measured levels of transition metals placed likewise, HSE06 was 0.18 eV off on average (13% of the gap). That passed our check. Against 9 measured levels in insulators, which are less surely assigned, HSE06 gave a value for 7, and was 0.54 eV off on average (8% of the insulator's calculated gap), mostly too low. That missed our marks, but beat predicting no change between like cases. Against 36 measured valence offsets at insulators, HSE06 was 0.73 eV off on average (36% of their size), mostly too low. That missed our marks, but beat predicting no change between like cases. HSE06's isotropic hyperfine couplings were a median of 22% from 9 measured ones. That missed our marks, but beat predicting no change between like cases. This stack's HSE06 barrier for holes from Si into amorphous SiO₂, as a mean over its interfaces, is 0.74 eV (17%) under the median of 4 laboratories' measurements. This stack's HSE06 barrier for electrons from the valence edge of Si into amorphous SiO₂, as a mean over its interfaces, is 0.49 eV (12%) under the median of 2 laboratories' measurements. A 4×4 k-mesh moved r²SCAN's formation energies of seven defects by up to 0.03 eV (about 1%) in a stack on Si that is 12 Å wide, and a Si vacancy's by 0.18 eV (about 5%) in one of 11 Å. The search for forms had one round unless the method says two, and it can miss a lower one, above all in a glass. After one round, a harder search put some charge over 0.1 eV lower in r²SCAN in 18 of 70 random defects, by 0.55 eV on average (19% of those formation energies) and up to 1.3. After two, a third round did so in 8 of 50 others, by 0.47 eV on average (23% of those formation energies) and up to 1.0. A state with fewer than two unpaired electrons had our DFT code's light search for lower electronic states, and its standard one lowered none of 180 such states. In 139 defects, VASP's r²SCAN levels on the same structures differed by 0.02 eV on average (0.8% of the first layer's HSE06 gap).", "notes": ["In HSE06's charge 0 the added atom has displaced one of the stack's own, which leaves O238 as the interstitial. ", "None of the other charges that were tried gave HSE06 a deep level in that range. This cell can't show a shallow level.", "The defect may have further levels in its own layer's wider gap, since a charge whose orbital lies in the bands of Si can't be kept on it here."], "conventions": "Edges, levels and orbitals count from each functional's own valence edge of Si, where that layer comes nearest to the defect. A formation energy has the Fermi level there, and exchanges atoms with O₂ molecules. Atoms keep their numbers in the clean stack. The near atoms' places count from the defect's centre, with z across the layers. Each is at its periodic image nearest that, so a bond may cross the cell's edge. An IAO charge is an atom's charge in our DFT code's intrinsic atomic orbitals.", "band_edges_eV": {"HSE06": {"Si": {"valence": 0.0, "conduction": 1.13}, "amorphous SiO₂": {"valence": -3.62, "conduction": 3.86}}, "HISS": {"Si": {"valence": 0.0, "conduction": 1.41}, "amorphous SiO₂": {"valence": -4.11, "conduction": 4.43}}, "TASK": {"Si": {"valence": 0.0, "conduction": 1.0}, "amorphous SiO₂": {"valence": -3.41, "conduction": 5.09}}, "r²SCAN": {"Si": {"valence": 0.0, "conduction": 0.76}, "amorphous SiO₂": {"valence": -3.03, "conduction": 3.33}}, "G₀W₀ from HSE06, in the bulk crystal, on HSE06's scale, with no like correction to the defect's levels": {"known_error": "G₀W₀'s edges aren't shown to be better than the hybrids'. It has no vertex terms or vibrations, its gap of Si is 1.41 eV, or 26% over the 1.12 measured at room temperature, and a start from r²SCAN made seven crystals' gaps 6 to 15% narrower.", "Si": {"valence": -0.55, "conduction": 0.86}}}, "lowest held charges as the Fermi level rises through the gap of Si": {"HSE06": ["0"], "HISS": ["0"], "TASK": ["0"], "r²SCAN": ["0"]}, "charge_states": [{"charge": "0", "formation_energy_eV": {"HSE06": -4.03, "HISS": -4.36, "r²SCAN": -4.18}, "in_HSE06": {"net_spin_moment_mu_B": 0, "atoms": [{"atom": "O259", "bonds_angstrom": {"Si158": 1.606, "Si153": 1.613}, "bond_angles_degrees": [150.2], "iao_charge": -0.93}, {"atom": "Si119", "bonds_angstrom": {"O238": 1.646, "Si110": 2.35, "Si109": 2.37, "Si129": 2.371}, "bond_angles_degrees": [100.8, 102.2, 102.4, 108.1, 120.0, 124.6], "iao_charge": 0.48, "iao_charge_in_the_clean_stack": -0.18}, {"atom": "Si121", "bonds_angstrom": {"O238": 1.612, "O189": 1.615, "O196": 1.62, "Si114": 2.292}, "bond_angles_degrees": [100.6, 107.1, 107.1, 109.3, 114.3, 117.7], "iao_charge": 1.45, "iao_charge_in_the_clean_stack": 1.06}, {"atom": "Si153", "bonds_angstrom": {"O222": 1.594, "O203": 1.605, "O259": 1.613, "O216": 1.627}, "bond_angles_degrees": [107.1, 107.1, 107.2, 111.3, 111.6, 112.6], "iao_charge": 1.84, "iao_charge_in_the_clean_stack": 1.84}, {"atom": "O238", "bonds_angstrom": {"Si121": 1.612, "Si119": 1.646}, "bond_angles_degrees": [146.0], "iao_charge": -0.9, "iao_charge_in_the_clean_stack": -0.93}, {"atom": "Si158", "bonds_angstrom": {"O225": 1.591, "O197": 1.603, "O259": 1.606, "O189": 1.614}, "bond_angles_degrees": [103.9, 107.6, 109.9, 110.1, 112.5, 112.5], "iao_charge": 1.83, "iao_charge_in_the_clean_stack": 1.83}], "new_bonds_angstrom": {"Si119–O238": 1.65, "Si121–O238": 1.61, "Si153–O259": 1.61, "Si158–O259": 1.61}, "broken_bonds_angstrom": {"Si119–Si121": 3.12, "Si153–O238": 3.68, "Si158–O238": 3.54}, "largest_move_of_a_host_atom_angstrom": {"within 5 Å": 3.37, "beyond": 0.31}, "included_correction_for_periodic_images_eV": 0.0, "near_atoms_angstrom": {"O259": [0.0, 0.0, 0.0], "Si158": [1.28, 0.97, -0.07], "Si153": [-0.75, -1.29, 0.62], "O222": [0.32, -2.09, 1.48], "O203": [-1.97, -0.74, 1.51], "O197": [0.83, 2.43, -0.55], "O189": [2.29, 0.47, -1.22], "O225": [2.09, 1.0, 1.3], "O216": [-1.27, -2.29, -0.55], "O202": [-2.23, -0.32, -1.79], "O238": [1.45, -1.78, -2.28], "Si129": [-1.71, -1.85, -2.06], "Si121": [2.74, -1.0, -1.71], "O195": [-2.63, 2.24, -1.03], "Si126": [-2.52, 1.21, -2.29], "O196": [3.25, -1.81, -0.4], "Si130": [0.77, 3.07, -2.05], "Si119": [0.25, -1.79, -3.41], "Si109": [-0.13, 0.12, -4.76], "Si114": [4.29, -0.46, -3.3], "Si110": [0.96, -3.54, -4.8]}}, "change of HSE06's formation energy in a cell of twice the area, eV": -0.01, "higher_forms_without_the_electronic_search": {"r²SCAN": [{"eV_higher": 3.76, "net_spin_moment_mu_B": 0, "new_bonds_angstrom": {"Si121–O238": 1.58, "Si153–O259": 1.68, "Si158–O259": 1.6}, "broken_bonds_angstrom": {"Si114–Si121": 3.43, "Si158–O238": 2.95}}, {"eV_higher": 5.54, "net_spin_moment_mu_B": 0, "new_bonds_angstrom": {"O140–O243": 1.47, "Si152–O259": 1.61, "Si165–O259": 1.61}, "broken_bonds_angstrom": {"O140–Si165": 2.46, "Si152–O243": 3.93}}, {"eV_higher": 6.27, "net_spin_moment_mu_B": 0, "new_bonds_angstrom": {"Si152–O259": 1.61, "Si165–O259": 1.61, "O225–O243": 1.48}, "broken_bonds_angstrom": {"Si152–O243": 4.25, "Si165–O225": 2.31}}, {"eV_higher": 6.35, "net_spin_moment_mu_B": 0, "new_bonds_angstrom": {"Si152–O259": 1.66, "O243–O259": 1.46}, "broken_bonds_angstrom": {"Si152–O243": 2.51}}, {"eV_higher": 6.49, "net_spin_moment_mu_B": 0, "new_bonds_angstrom": {"Si165–O259": 1.64, "O243–O259": 1.47}, "broken_bonds_angstrom": {"Si165–O243": 2.6}}, {"eV_higher": 6.52, "net_spin_moment_mu_B": 0, "new_bonds_angstrom": {"Si165–O259": 1.66, "O243–O259": 1.46}, "broken_bonds_angstrom": {"Si165–O243": 2.39}}, {"eV_higher": 6.71, "net_spin_moment_mu_B": 0, "new_bonds_angstrom": {"Si164–O259": 1.66, "O201–O259": 1.47}, "broken_bonds_angstrom": {"Si164–O201": 2.35}}]}}], "to_add_to_HSE06's_formation_energies_eV": {"with O from amorphous SiO₂ that is in equilibrium with the element Si": 4.29}, "HSE06's levels beyond that range, without the electronic search, eV": {"0/−1": 4.45, "0/−2": 2.81}, "charges_tried_and_not_held": {"HSE06": {"+1": "a hole lay in the stack's own filled states, wholly or in part"}, "r²SCAN": {"+2": "a hole lay in the stack's own filled states, wholly or in part", "+1": "a hole lay in the stack's own filled states, wholly or in part"}}, "agreement_of_the_functionals": {"formation_energies_of_one_sign": "1 of 1"}, "run_times": ["r²SCAN relaxation in our DFT code (258 atoms): 66 s on 16 vCPUs (AMD EPYC).", "search of the defect's forms with the learned potential PET-MAD, 2 runs (259 atoms): 864 to 867 s each on 16 vCPUs (AMD EPYC).", "r²SCAN single point with a search for lower states in our DFT code (258 atoms): 119 s on 16 vCPUs (AMD EPYC).", "r²SCAN rough single points on the proposed forms in our DFT code, 8 runs (259 atoms): 118 to 153 s each on 16 vCPUs (AMD EPYC 9755, Intel Xeon 6975P-C).", "r²SCAN relaxation in our DFT code, 25 runs (258 to 259 atoms): 10 to 21 s each on one H100.", "relaxations with a learned potential, and not DFT, 5 runs (259 atoms): 9 to 16 s each on one shared H100.", "r²SCAN single point with a search for lower states in our DFT code, 6 runs (259 atoms): 11 to 14 s each on one H100.", "HSE06 relaxation in our DFT code, 6 runs (258 to 517 atoms): 15 to 41 s each on one H100.", "HSE06 single point with a search for lower states in our DFT code (258 atoms): 34 s on one H200.", "HSE06 single point with a search for lower states in our DFT code (259 atoms): 34 s on one H100.", "HISS single point with a search for lower states in our DFT code (259 atoms): 49 s on one H100.", "HISS single point with a search for lower states in our DFT code (258 atoms): 60 s on one H200.", "TASK single point with a search for lower states in our DFT code (259 atoms): 12 s on one H100.", "TASK single point with a search for lower states in our DFT code (258 atoms): 103 s on 16 vCPUs (AMD EPYC).", "HSE06 relaxation in our DFT code (516 atoms): 35 s on one H200."]}